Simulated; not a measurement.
{"formula": "VMoPt6", "space_group": "C2/m", "property": "electric field gradients and quadrupole couplings", "method": {"name": "r²SCAN", "program": "dft", "known_error": "In our tests on 74 crystals, none a known magnet or with a U, 83 quadrupole couplings lay typically 10% from the measured ones, but small ones can be far off, and in four salts with nearly degenerate d orbitals Fe's Mössbauer splittings were mostly 1.6 to 3 times too large."}, "notes": ["Spin–orbit coupling is left out, which can move the gradients at and beside Pt. In our tests it moved some heavy elements' by next to nothing, and Bi's in Bi₂Se₃ by over half.", "The gradients are those of the magnetic state, whose order, uneven filling of the orbitals or slight distortion can give a site a gradient or an asymmetry that the structure's symmetry forbids.", "The remaining notes are on the crystal's structure and ground state.", "r²SCAN can give a metal moments that are too large, or that the real one lacks, and can choose the wrong order."], "caution": "Some of these results are doubtful; see the notes after them.", "values": {"sites": null}, "structure": {"cell": {"a": 8.874, "b": 3.885, "c": 7.742, "beta": 115.88}, "sites": [["V", "2a", 0, 0, 0], ["Mo", "2c", 0, 0, 0.5], ["Pt", "4i", 0.2496, 0, 0.3747], ["Pt", "4i", 0.2504, 0, 0.8754], ["Pt", "4i", 0.4986, 0, 0.2512]], "relaxed_in": "r²SCAN", "starting_structure": "a calculated one from the Alexandria database"}, "ground_state": {"method": "r²SCAN", "program": "dft", "energy_above_hull_meV_per_atom": 11, "magnetic_order": "antiferromagnetic", "kind_of_order_is_decided_in_this_method": false}, "notes_on_the_results": {"notes": ["The gradients are for atoms at rest. Vzz is the tensor's principal value of largest size, in 10²¹ V/m², and η its asymmetry. A site's number counts its element's sites in the structure's order. None is given as a value, since a gradient at Pt didn't settle.", "At Pt1, Vzz = −1.32 at 70° to its shortest bond (to Pt) and η = 0.60. A coarser mesh of k-points changes it by 15%.", "The gradient at Pt2 didn't settle, since its Vzz of about +0.54 changes by 0.24 on a coarser mesh of k-points.", "At Pt3, Vzz = −12.0 at 90° to its shortest bond (to Mo) and η = 0.06.", "By Löwdin's projections, Pt1's d orbitals hold 8.90 electrons, and dxy + dx²−y² − (dxz + dyz)/2 − dz² is −0.04, with z along the axis of Vzz; Pt3's d orbitals hold 8.97 electrons, and dxy + dx²−y² − (dxz + dyz)/2 − dz² is −0.06, with z along the axis of Vzz. These counts move charge from anions to cations, so they compare only between sites with like neighbours, and to about 0.03 electron. A positive imbalance makes Vzz more positive, but uneven p orbitals, which aren't counted, often outweigh it.", "Vzz at other sites: V −0.81, Mo −1.33.", "At another element's site that isn't called unsure, a coarser mesh of k-points may change the gradient by up to a quarter, or by 0.04 × 10²¹ V/m² where it is small.", "The remaining notes are on the crystal's structure and ground state.", "The magnetic order is undecided, since the lowest states are too close to rank with confidence.", "A non-collinear magnetic order, of which none was calculated, is likely to be lower."]}, "run_times": {"this_property": ["r²SCAN single point with electric field gradients (16 atoms, 819 k-points, spin-polarised, 800 eV cutoff): 9.8 min on 32 vCPUs (AMD EPYC).", "r²SCAN single point with electric field gradients (16 atoms, 360 k-points, spin-polarised, 800 eV cutoff): 4.6 min on 16 vCPUs (AMD EPYC).", "r²SCAN single point (16 atoms, 400 k-points, spin-polarised): 2.3 min on 16 vCPUs (AMD EPYC).", "Together these used 7.0 vCPU-hours."]}}